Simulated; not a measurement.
{"formula": "Y5GeP4", "space_group": "I4/m", "property": "optical response and colour of a metal", "method": {"name": "r²SCAN", "program": "dft", "known_error": "In our tests on 21 metals, its reflectance near 633 nm missed the measured one by 4 percentage points in the median, but by 19 to 28 in copper, TiN and AuAl₂, and in an earlier test by 38 in VN."}, "notes": ["The spectrum is that of independent particles, without local fields or spin–orbit coupling. The free electrons' damping isn't calculated, but taken as 0.1 eV. The transitions between bands are smeared by 0.1 eV, and their lifetimes, which would smooth peaks and dips, are left out.", "A reflectance is a flat surface's at normal incidence, and the colour is that of its mirror reflection in daylight. They and ε are means over polarisations. The film is free-standing and has that mean ε, and the sunlight is AM1.5G. The sphere is far smaller than the wavelength, and a value for a range is a mean over photon energy.", "The lowest plasmon is taken as the first energy at which ε₁ rises through zero with an ε₂ under 2, or under 5 if that zero is sharp. The strongest peak of energy loss can lie far higher. Over 8 eV ε₁ often grazes zero, so the plasmon can be many eV wide, and another zero could have counted. Its energy hasn't been tested against measurement."], "structure": {"cell": {"a": 9.048, "c": 5.704}, "sites": [["Y", "2a", 0, 0, 0], ["Y", "8h", 0.1938, 0.3968, 0], ["Ge", "2b", 0, 0, 0.5], ["P", "8h", 0.1005, 0.6999, 0]], "relaxed_in": "r²SCAN", "starting_structure": "a calculated one from the Alexandria database"}, "values": {"unscreened_plasma_energy_of_free_electrons_eV": 2.87, "least_unscreened_plasma_energy_over_polarisations_eV": 2.56, "polarisation_of_plasmon_and_onset": "along c", "lowest_plasmon_eV": 16.2, "interband_onset_eV": null, "reflectance_percent": {"450 nm": 30, "550 nm": 31, "633 nm": 33, "650 nm": 34}, "permittivity_at_633_nm": {"ε1": 3.6, "ε2": 8.2}, "interband_ε2": {"0.5 eV": 18, "0.75 eV": 11, "1 eV": 15, "1.25 eV": 13, "1.5 eV": 11, "2 eV": 8.0, "3 eV": 7.6, "5 eV": 8.6}, "colour_CIELAB": {"L*": 63, "a*": 2, "b*": 1, "C*": 2}, "sunlight_absorbed_by_an_opaque_piece_percent": 61, "daylight_through_a_10_nm_film_percent": 48, "width_of_hyperbolic_range_eV": 0.0, "absorption_of_a_small_sphere_in_water_um2_per_um3": {"400 to 700 nm": 16, "700 to 1350 nm": 9.7}, "mean_interband_ε2_from_800_to_2500_nm": 13}, "ground_state": {"method": "r²SCAN", "program": "dft", "energy_above_hull_meV_per_atom": 66, "magnetic_order": "none"}, "notes_on_the_results": {"notes": ["The free electrons' plasma energy is 2.87 eV (2.6 across c and 3.4 along c). The plasmon is given for light polarised along c, where the crystal conducts best. That polarisation's ε₁ first rises through zero at 0.97 eV, but with an ε₂ of 12 that is too damped to count as a plasmon. The lowest zero that is sharp, or has little loss, is the plasmon at 16.20 eV.", "Up to 8 eV, the mean ε₂ of the transitions between bands has local peaks of 14 at 1.0 eV and 8.7 at 4.9 eV. For light polarised along c, the ε₂ of the transitions between bands is already over 1 at 0.3 eV, the lowest energy that is looked at, so no onset is given. A clear window, in which it stays under 1 just above the plasmon, is looked for only where the plasmon lies under 5 eV.", "The absorption of a small sphere of it in water has no strong, clear peak between 0.5 and 5 eV, but rises to 44 μm² per μm³ by 5 eV. The sphere's plasmon needs ε₁ near −3.5 and a small ε₂.", "From 5.85 eV to 6.14 eV, ε₁ is negative for one polarisation and positive for another, and that is the widest of several such stretches. But to count as hyperbolic it has to be larger in size than ε₂ in both, and no such range is 0.05 eV wide. Within that stretch it comes nearest at 5.92 eV, where ε is −0.07 + 7.6i across c and 0.16 + 7.3i along c."]}, "run_times": {"this_property": ["r²SCAN single point with independent-particle optics (10 atoms, 256 k-points, 128-point k-mesh for the optics, 136 bands, k·p interpolation between the k-points): 65 s on 4 vCPUs (AMD EPYC)."]}}